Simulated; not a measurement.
{"series": "A molecule breaks one of a surface atom's bonds (the proton's relay: none; the surface: Si(100)-(2×1), with one OH and one H on each dimer, and every OH on the same side of the row; the site: 1; the bond: to *SiH (a dimer bond); the atom's end groups: (OH); the atom's bonds to the solid: 3)", "what_changes": "the etchant", "about": "These values are gathered from the members' own records, and the series may have further members that aren't given here. A pair of members is compared in the methods that have both. The methods disagree on it if two put it in opposite orders, each by more than any stated margin, and it's otherwise too close to tell if one is within that margin. Signs are counted likewise. A percentage is null where the mean size is within the margin. Agreement between methods doesn't show that they're right.", "quantities": [{"quantity": "the barrier from the lowest earlier minimum on the surface to the saddle, in eV", "methods_and_checks": ["Plane-wave PAW DFT on slabs in the DFT code, with no zero-point terms. A learned potential proposed the structures, r²SCAN+rVV10 converged them, and any other method is a single point on those. Where 17 saddles from the same search were set against experiments, mostly for small molecules on silicon and metals, r²SCAN+rVV10's energy from the gas was off by 0.38 eV on average (70% of their mean size), and too low in 16. Against seven measured activation energies of eliminations from silanes, halodisilanes and germanes in the gas, r²SCAN+rVV10 with zero-point terms was off by 0.18 eV on average (8%), and missed our mark on the changes between like reactions (0.28 eV off, or about 100% of their mean size). On those molecules ωB97M-V (7%) and CCSD(T) (5%) met our marks. The highest step of one atom's removal didn't predict the measured activation energies of eight whole etches of Si and SiO₂, and missed our mark. Three of those, all by halogens or their atoms, had a stage for which no path to a stable product was found, and the other five were off by 0.8 eV on average (about 80%). RPBE has no dispersion term, so can put a state that dispersion binds, as it does a large adsorbed molecule, far too high. The methods' agreement is therefore also counted without it. A value “on a cluster” is a hybrid's on the slab, corrected to the named method on a cluster that is cut from it, and so isn't independent of that hybrid's."], "members": [{"member": "HBr", "note": "In its adsorbed state a proton is shared or has passed to a base.", "r²SCAN+rVV10": 1.0, "CCSD(T) on a cluster": 1.18, "HSE06-D3(BJ)": 1.1, "rev-vdW-DF2": 0.95, "RPBE": 1.17, "ωB97M-V": 1.17}, {"member": "HCl", "r²SCAN+rVV10": 1.0, "CCSD(T) on a cluster": 1.25, "HSE06-D3(BJ)": 1.14, "rev-vdW-DF2": 0.96, "RPBE": 1.18, "ωB97M-V": 1.22}, {"member": "HF", "note": "Its own record lists a doubt.", "r²SCAN+rVV10": 1.83, "CCSD(T) on a cluster": 2.17, "HSE06-D3(BJ)": 2.06, "rev-vdW-DF2": 1.76, "RPBE": 1.92, "ωB97M-V": 2.02}, {"member": "H₂O", "r²SCAN+rVV10": 1.45, "CCSD(T) on a cluster": 1.62, "HSE06-D3(BJ)": 1.48, "rev-vdW-DF2": 1.42, "RPBE": 1.72, "ωB97M-V": 1.52}], "agreement": {"margin": 0.03, "all methods but CCSD(T) on a cluster and RPBE": {"on_each_member's_sign": {"agree": 4, "disagree": 0}, "on_each_pair's_order": {"agree": 5, "disagree": 0, "too_close_to_tell": 1}}, "all methods": {"on_each_member's_sign": {"agree": 4, "disagree": 0}, "on_each_pair's_order": {"agree": 5, "disagree": 0, "too_close_to_tell": 1}}, "HSE06-D3(BJ) against r²SCAN+rVV10": {"on_each_member's_sign": {"agree": 4, "disagree": 0}, "on_each_pair's_order": {"agree": 5, "disagree": 0, "too_close_to_tell": 1}, "mean_difference": 0.125, "mean_absolute_difference_as_percent_of_the_mean_size": 9.5, "mean_absolute_difference_in_changes_between_members_as_percent_of_their_mean_size": 21.8}, "rev-vdW-DF2 against r²SCAN+rVV10": {"on_each_member's_sign": {"agree": 4, "disagree": 0}, "on_each_pair's_order": {"agree": 5, "disagree": 0, "too_close_to_tell": 1}, "mean_difference": -0.0475, "mean_absolute_difference_as_percent_of_the_mean_size": 3.6, "mean_absolute_difference_in_changes_between_members_as_percent_of_their_mean_size": 4.4}, "ωB97M-V against r²SCAN+rVV10": {"on_each_member's_sign": {"agree": 4, "disagree": 0}, "on_each_pair's_order": {"agree": 5, "disagree": 0, "too_close_to_tell": 1}, "mean_difference": 0.162, "mean_absolute_difference_as_percent_of_the_mean_size": 12.3, "mean_absolute_difference_in_changes_between_members_as_percent_of_their_mean_size": 16.0}, "CCSD(T) on a cluster against r²SCAN+rVV10": {"on_each_member's_sign": {"agree": 4, "disagree": 0}, "on_each_pair's_order": {"agree": 5, "disagree": 0, "too_close_to_tell": 1}, "mean_difference": 0.235, "mean_absolute_difference_as_percent_of_the_mean_size": 17.8, "mean_absolute_difference_in_changes_between_members_as_percent_of_their_mean_size": 19.7}, "RPBE against r²SCAN+rVV10": {"on_each_member's_sign": {"agree": 4, "disagree": 0}, "on_each_pair's_order": {"agree": 5, "disagree": 0, "too_close_to_tell": 1}, "mean_difference": 0.177, "mean_absolute_difference_as_percent_of_the_mean_size": 13.4, "mean_absolute_difference_in_changes_between_members_as_percent_of_their_mean_size": 18.7}}}, {"quantity": "the largest rise on the whole way from the reactants to the products, any desorption included, in eV", "methods_and_checks": ["Plane-wave PAW DFT on slabs in the DFT code, with no zero-point terms. A learned potential proposed the structures, r²SCAN+rVV10 converged them, and any other method is a single point on those. Where 17 saddles from the same search were set against experiments, mostly for small molecules on silicon and metals, r²SCAN+rVV10's energy from the gas was off by 0.38 eV on average (70% of their mean size), and too low in 16. Against seven measured activation energies of eliminations from silanes, halodisilanes and germanes in the gas, r²SCAN+rVV10 with zero-point terms was off by 0.18 eV on average (8%), and missed our mark on the changes between like reactions (0.28 eV off, or about 100% of their mean size). On those molecules ωB97M-V (7%) and CCSD(T) (5%) met our marks. The highest step of one atom's removal didn't predict the measured activation energies of eight whole etches of Si and SiO₂, and missed our mark. Three of those, all by halogens or their atoms, had a stage for which no path to a stable product was found, and the other five were off by 0.8 eV on average (about 80%). RPBE has no dispersion term, so can put a state that dispersion binds, as it does a large adsorbed molecule, far too high. The methods' agreement is therefore also counted without it. A value “on a cluster” is a hybrid's on the slab, corrected to the named method on a cluster that is cut from it, and so isn't independent of that hybrid's."], "members": [{"member": "HBr", "note": "In its adsorbed state a proton is shared or has passed to a base.", "r²SCAN+rVV10": 1.0, "CCSD(T) on a cluster": 1.18, "HSE06-D3(BJ)": 1.1, "rev-vdW-DF2": 0.95, "RPBE": 1.17, "ωB97M-V": 1.17}, {"member": "HCl", "r²SCAN+rVV10": 1.0, "CCSD(T) on a cluster": 1.25, "HSE06-D3(BJ)": 1.14, "rev-vdW-DF2": 0.96, "RPBE": 1.18, "ωB97M-V": 1.22}, {"member": "HF", "note": "Its own record lists a doubt.", "r²SCAN+rVV10": 1.83, "CCSD(T) on a cluster": 2.17, "HSE06-D3(BJ)": 2.06, "rev-vdW-DF2": 1.76, "RPBE": 1.92, "ωB97M-V": 2.02}, {"member": "H₂O", "r²SCAN+rVV10": 1.45, "CCSD(T) on a cluster": 1.62, "HSE06-D3(BJ)": 1.48, "rev-vdW-DF2": 1.42, "RPBE": 1.72, "ωB97M-V": 1.52}], "agreement": {"margin": 0.03, "all methods but CCSD(T) on a cluster and RPBE": {"on_each_member's_sign": {"agree": 4, "disagree": 0}, "on_each_pair's_order": {"agree": 5, "disagree": 0, "too_close_to_tell": 1}}, "all methods": {"on_each_member's_sign": {"agree": 4, "disagree": 0}, "on_each_pair's_order": {"agree": 5, "disagree": 0, "too_close_to_tell": 1}}, "HSE06-D3(BJ) against r²SCAN+rVV10": {"on_each_member's_sign": {"agree": 4, "disagree": 0}, "on_each_pair's_order": {"agree": 5, "disagree": 0, "too_close_to_tell": 1}, "mean_difference": 0.125, "mean_absolute_difference_as_percent_of_the_mean_size": 9.5, "mean_absolute_difference_in_changes_between_members_as_percent_of_their_mean_size": 21.8}, "rev-vdW-DF2 against r²SCAN+rVV10": {"on_each_member's_sign": {"agree": 4, "disagree": 0}, "on_each_pair's_order": {"agree": 5, "disagree": 0, "too_close_to_tell": 1}, "mean_difference": -0.0475, "mean_absolute_difference_as_percent_of_the_mean_size": 3.6, "mean_absolute_difference_in_changes_between_members_as_percent_of_their_mean_size": 4.4}, "ωB97M-V against r²SCAN+rVV10": {"on_each_member's_sign": {"agree": 4, "disagree": 0}, "on_each_pair's_order": {"agree": 5, "disagree": 0, "too_close_to_tell": 1}, "mean_difference": 0.162, "mean_absolute_difference_as_percent_of_the_mean_size": 12.3, "mean_absolute_difference_in_changes_between_members_as_percent_of_their_mean_size": 16.0}, "CCSD(T) on a cluster against r²SCAN+rVV10": {"on_each_member's_sign": {"agree": 4, "disagree": 0}, "on_each_pair's_order": {"agree": 5, "disagree": 0, "too_close_to_tell": 1}, "mean_difference": 0.235, "mean_absolute_difference_as_percent_of_the_mean_size": 17.8, "mean_absolute_difference_in_changes_between_members_as_percent_of_their_mean_size": 19.7}, "RPBE against r²SCAN+rVV10": {"on_each_member's_sign": {"agree": 4, "disagree": 0}, "on_each_pair's_order": {"agree": 5, "disagree": 0, "too_close_to_tell": 1}, "mean_difference": 0.177, "mean_absolute_difference_as_percent_of_the_mean_size": 13.4, "mean_absolute_difference_in_changes_between_members_as_percent_of_their_mean_size": 18.7}}}, {"quantity": "the saddle's energy from the gas, in eV", "methods_and_checks": ["Plane-wave PAW DFT on slabs in the DFT code, with no zero-point terms. A learned potential proposed the structures, r²SCAN+rVV10 converged them, and any other method is a single point on those. Where 17 saddles from the same search were set against experiments, mostly for small molecules on silicon and metals, r²SCAN+rVV10's energy from the gas was off by 0.38 eV on average (70% of their mean size), and too low in 16. Against seven measured activation energies of eliminations from silanes, halodisilanes and germanes in the gas, r²SCAN+rVV10 with zero-point terms was off by 0.18 eV on average (8%), and missed our mark on the changes between like reactions (0.28 eV off, or about 100% of their mean size). On those molecules ωB97M-V (7%) and CCSD(T) (5%) met our marks. The highest step of one atom's removal didn't predict the measured activation energies of eight whole etches of Si and SiO₂, and missed our mark. Three of those, all by halogens or their atoms, had a stage for which no path to a stable product was found, and the other five were off by 0.8 eV on average (about 80%). RPBE has no dispersion term, so can put a state that dispersion binds, as it does a large adsorbed molecule, far too high. The methods' agreement is therefore also counted without it. A value “on a cluster” is a hybrid's on the slab, corrected to the named method on a cluster that is cut from it, and so isn't independent of that hybrid's."], "members": [{"member": "HBr", "note": "In its adsorbed state a proton is shared or has passed to a base.", "r²SCAN+rVV10": 0.49, "CCSD(T) on a cluster": 0.8, "HSE06-D3(BJ)": 0.59, "rev-vdW-DF2": 0.47, "RPBE": 1.08, "ωB97M-V": 0.78}, {"member": "HCl", "r²SCAN+rVV10": 0.48, "CCSD(T) on a cluster": 0.83, "HSE06-D3(BJ)": 0.62, "rev-vdW-DF2": 0.45, "RPBE": 1.03, "ωB97M-V": 0.79}, {"member": "HF", "note": "Its own record lists a doubt.", "r²SCAN+rVV10": 1.1, "CCSD(T) on a cluster": 1.51, "HSE06-D3(BJ)": 1.37, "rev-vdW-DF2": 1.06, "RPBE": 1.48, "ωB97M-V": 1.36}, {"member": "H₂O", "r²SCAN+rVV10": 0.79, "CCSD(T) on a cluster": 1.02, "HSE06-D3(BJ)": 0.85, "rev-vdW-DF2": 0.8, "RPBE": 1.41, "ωB97M-V": 0.91}], "agreement": {"margin": 0.03, "all methods but CCSD(T) on a cluster and RPBE": {"on_each_member's_sign": {"agree": 4, "disagree": 0}, "on_each_pair's_order": {"agree": 5, "disagree": 0, "too_close_to_tell": 1}}, "all methods": {"on_each_member's_sign": {"agree": 4, "disagree": 0}, "on_each_pair's_order": {"agree": 5, "disagree": 0, "too_close_to_tell": 1}}, "HSE06-D3(BJ) against r²SCAN+rVV10": {"on_each_member's_sign": {"agree": 4, "disagree": 0}, "on_each_pair's_order": {"agree": 5, "disagree": 0, "too_close_to_tell": 1}, "mean_difference": 0.142, "mean_absolute_difference_as_percent_of_the_mean_size": 19.9, "mean_absolute_difference_in_changes_between_members_as_percent_of_their_mean_size": 31.0}, "rev-vdW-DF2 against r²SCAN+rVV10": {"on_each_member's_sign": {"agree": 4, "disagree": 0}, "on_each_pair's_order": {"agree": 5, "disagree": 0, "too_close_to_tell": 1}, "mean_difference": -0.02, "mean_absolute_difference_as_percent_of_the_mean_size": 3.5, "mean_absolute_difference_in_changes_between_members_as_percent_of_their_mean_size": 7.4}, "ωB97M-V against r²SCAN+rVV10": {"on_each_member's_sign": {"agree": 4, "disagree": 0}, "on_each_pair's_order": {"agree": 5, "disagree": 0, "too_close_to_tell": 1}, "mean_difference": 0.245, "mean_absolute_difference_as_percent_of_the_mean_size": 34.3, "mean_absolute_difference_in_changes_between_members_as_percent_of_their_mean_size": 27.8}, "CCSD(T) on a cluster against r²SCAN+rVV10": {"on_each_member's_sign": {"agree": 4, "disagree": 0}, "on_each_pair's_order": {"agree": 5, "disagree": 0, "too_close_to_tell": 1}, "mean_difference": 0.325, "mean_absolute_difference_as_percent_of_the_mean_size": 45.5, "mean_absolute_difference_in_changes_between_members_as_percent_of_their_mean_size": 26.9}, "RPBE against r²SCAN+rVV10": {"on_each_member's_sign": {"agree": 4, "disagree": 0}, "on_each_pair's_order": {"agree": 5, "disagree": 0, "too_close_to_tell": 1}, "mean_difference": 0.535, "mean_absolute_difference_as_percent_of_the_mean_size": 74.8, "mean_absolute_difference_in_changes_between_members_as_percent_of_their_mean_size": 35.2}}}, {"quantity": "the adsorption energy, in eV", "methods_and_checks": ["Plane-wave PAW DFT on slabs in the DFT code, with no zero-point terms. A learned potential proposed the structures, r²SCAN+rVV10 converged them, and any other method is a single point on those. Where 17 saddles from the same search were set against experiments, mostly for small molecules on silicon and metals, r²SCAN+rVV10's energy from the gas was off by 0.38 eV on average (70% of their mean size), and too low in 16. Against seven measured activation energies of eliminations from silanes, halodisilanes and germanes in the gas, r²SCAN+rVV10 with zero-point terms was off by 0.18 eV on average (8%), and missed our mark on the changes between like reactions (0.28 eV off, or about 100% of their mean size). On those molecules ωB97M-V (7%) and CCSD(T) (5%) met our marks. The highest step of one atom's removal didn't predict the measured activation energies of eight whole etches of Si and SiO₂, and missed our mark. Three of those, all by halogens or their atoms, had a stage for which no path to a stable product was found, and the other five were off by 0.8 eV on average (about 80%). RPBE has no dispersion term, so can put a state that dispersion binds, as it does a large adsorbed molecule, far too high. The methods' agreement is therefore also counted without it. A value “on a cluster” is a hybrid's on the slab, corrected to the named method on a cluster that is cut from it, and so isn't independent of that hybrid's."], "members": [{"member": "HBr", "note": "In its adsorbed state a proton is shared or has passed to a base.", "CCSD(T) on a cluster": -0.38, "rev-vdW-DF2": -0.48, "RPBE": -0.08}, {"member": "HCl", "r²SCAN+rVV10": -0.52, "CCSD(T) on a cluster": -0.42, "HSE06-D3(BJ)": -0.52, "RPBE": -0.15, "ωB97M-V": -0.44}, {"member": "HF", "note": "Its own record lists a doubt.", "r²SCAN+rVV10": -0.73, "CCSD(T) on a cluster": -0.65, "HSE06-D3(BJ)": -0.69, "rev-vdW-DF2": -0.7, "RPBE": -0.44, "ωB97M-V": -0.66}, {"member": "H₂O", "r²SCAN+rVV10": -0.66, "CCSD(T) on a cluster": -0.6, "HSE06-D3(BJ)": -0.63, "rev-vdW-DF2": -0.62, "RPBE": -0.31, "ωB97M-V": -0.61}]}, {"quantity": "the reaction energy, in eV", "methods_and_checks": ["Plane-wave PAW DFT on slabs in the DFT code, with no zero-point terms. A learned potential proposed the structures, r²SCAN+rVV10 converged them, and any other method is a single point on those. Where 17 saddles from the same search were set against experiments, mostly for small molecules on silicon and metals, r²SCAN+rVV10's energy from the gas was off by 0.38 eV on average (70% of their mean size), and too low in 16. Against seven measured activation energies of eliminations from silanes, halodisilanes and germanes in the gas, r²SCAN+rVV10 with zero-point terms was off by 0.18 eV on average (8%), and missed our mark on the changes between like reactions (0.28 eV off, or about 100% of their mean size). On those molecules ωB97M-V (7%) and CCSD(T) (5%) met our marks. The highest step of one atom's removal didn't predict the measured activation energies of eight whole etches of Si and SiO₂, and missed our mark. Three of those, all by halogens or their atoms, had a stage for which no path to a stable product was found, and the other five were off by 0.8 eV on average (about 80%). RPBE has no dispersion term, so can put a state that dispersion binds, as it does a large adsorbed molecule, far too high. The methods' agreement is therefore also counted without it. A value “on a cluster” is a hybrid's on the slab, corrected to the named method on a cluster that is cut from it, and so isn't independent of that hybrid's."], "members": [{"member": "HBr", "note": "In its adsorbed state a proton is shared or has passed to a base.", "r²SCAN+rVV10": -1.04, "CCSD(T) on a cluster": -1.09, "HSE06-D3(BJ)": -1.04, "rev-vdW-DF2": -0.93, "RPBE": -0.24, "ωB97M-V": -1.15}, {"member": "HCl", "note": "It's to the lowest product found. The path's own is -0.97 eV in r²SCAN+rVV10.", "r²SCAN+rVV10": -1.05, "CCSD(T) on a cluster": -1.08, "HSE06-D3(BJ)": -1.0, "rev-vdW-DF2": -0.94, "RPBE": -0.28, "ωB97M-V": -1.17}, {"member": "HF", "note": "Its own record lists a doubt.", "r²SCAN+rVV10": -1.52, "CCSD(T) on a cluster": -1.5, "HSE06-D3(BJ)": -1.31, "rev-vdW-DF2": -1.35, "RPBE": -0.83, "ωB97M-V": -1.58}, {"member": "H₂O", "r²SCAN+rVV10": -1.04, "CCSD(T) on a cluster": -1.03, "HSE06-D3(BJ)": -0.88, "rev-vdW-DF2": -0.89, "RPBE": -0.29, "ωB97M-V": -1.09}], "agreement": {"margin": 0.03, "all methods but CCSD(T) on a cluster and RPBE": {"on_each_member's_sign": {"agree": 4, "disagree": 0}, "on_each_pair's_order": {"agree": 3, "disagree": 0, "too_close_to_tell": 3}}, "all methods": {"on_each_member's_sign": {"agree": 4, "disagree": 0}, "on_each_pair's_order": {"agree": 3, "disagree": 2, "too_close_to_tell": 1}}, "HSE06-D3(BJ) against r²SCAN+rVV10": {"on_each_member's_sign": {"agree": 4, "disagree": 0}, "on_each_pair's_order": {"agree": 3, "disagree": 0, "too_close_to_tell": 3}, "mean_difference": 0.105, "mean_absolute_difference_as_percent_of_the_mean_size": 9.0, "mean_absolute_difference_in_changes_between_members_as_percent_of_their_mean_size": 51.0}, "rev-vdW-DF2 against r²SCAN+rVV10": {"on_each_member's_sign": {"agree": 4, "disagree": 0}, "on_each_pair's_order": {"agree": 3, "disagree": 0, "too_close_to_tell": 3}, "mean_difference": 0.135, "mean_absolute_difference_as_percent_of_the_mean_size": 11.6, "mean_absolute_difference_in_changes_between_members_as_percent_of_their_mean_size": 15.2}, "ωB97M-V against r²SCAN+rVV10": {"on_each_member's_sign": {"agree": 4, "disagree": 0}, "on_each_pair's_order": {"agree": 3, "disagree": 0, "too_close_to_tell": 3}, "mean_difference": -0.085, "mean_absolute_difference_as_percent_of_the_mean_size": 7.3, "mean_absolute_difference_in_changes_between_members_as_percent_of_their_mean_size": 17.9}, "CCSD(T) on a cluster against r²SCAN+rVV10": {"on_each_member's_sign": {"agree": 4, "disagree": 0}, "on_each_pair's_order": {"agree": 3, "disagree": 0, "too_close_to_tell": 3}, "mean_difference": -0.0125, "mean_absolute_difference_as_percent_of_the_mean_size": 2.4, "mean_absolute_difference_in_changes_between_members_as_percent_of_their_mean_size": 17.2}, "RPBE against r²SCAN+rVV10": {"on_each_member's_sign": {"agree": 4, "disagree": 0}, "on_each_pair's_order": {"agree": 3, "disagree": 0, "too_close_to_tell": 3}, "mean_difference": 0.753, "mean_absolute_difference_as_percent_of_the_mean_size": 64.7, "mean_absolute_difference_in_changes_between_members_as_percent_of_their_mean_size": 24.1}}}]}